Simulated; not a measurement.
{"formula": "C24H32O5", "space_group": "P1", "property": "electric field gradients and quadrupole couplings", "method": {"name": "r²SCAN+rVV10", "program": "dft", "known_error": "In our tests on 74 crystals, 83 quadrupole couplings of various elements lay typically 10% from the measured ones, and within 25% four times in five, though small ones can be far off."}, "notes": ["The gradients are for atoms at rest. Vzz is the tensor's principal value of largest size. A coupling is the size of eQVzz/h, for the isotope's tabulated quadrupole moment Q (Stone, IAEA, INDC(NDS)-0833, 2021). A site's number counts its element's sites in the structure's order.", "Our tests had no ²H. Where water or a CH₃, NH₃ or NH₄ group turns, a measured coupling is an average, and can be far smaller.", "The remaining notes are on the crystal's structure and ground state.", "In a crystal of molecules, the gap in r²SCAN+rVV10 was typically 35 to 45% narrower than by G₀W₀ in our tests."], "caution": "Some of these results are doubtful; see the notes after them.", "structure": {"cell": {"a": 5.472, "b": 8.143, "c": 12.202, "alpha": 88.21, "beta": 87.54, "gamma": 75.1}, "sites": [["C", "1a", 0, 0, 0], ["C", "1a", 0.0154, 0.6153, 0.5043], ["C", "1a", 0.0636, 0.5245, 0.2573], ["C", "1a", 0.1141, 0.208, 0.7423], ["C", "1a", 0.1736, 0.4236, 0.3602], ["C", "1a", 0.2396, 0.2321, 0.3398], ["C", "1a", 0.3242, 0.1191, 0.4408], ["C", "1a", 0.3908, 0.9321, 0.4104], ["C", "1a", 0.3742, 0.1308, 0.1596], ["C", "1a", 0.4905, 0.5881, 0.7118], ["C", "1a", 0.4902, 0.721, 0.7804], ["C", "1a", 0.5359, 0.2352, 0.9816], ["C", "1a", 0.5449, 0.1631, 0.4946], ["C", "1a", 0.5762, 0.1253, 0.0724], ["C", "1a", 0.6654, 0.5505, 0.6241], ["C", "1a", 0.6689, 0.8147, 0.762], ["C", "1a", 0.6942, 0.6036, 0.1315], ["C", "1a", 0.7225, 0.2292, 0.8995], ["C", "1a", 0.79, 0.5241, 0.2399], ["C", "1a", 0.8117, 0.0078, 0.0805], ["C", "1a", 0.8414, 0.6452, 0.6039], ["C", "1a", 0.844, 0.7765, 0.6746], ["C", "1a", 0.8695, 0.571, 0.0327], ["C", "1a", 0.9558, 0.1109, 0.9089], ["H", "1a", 0.0314, 0.6237, 0.0435], ["H", "1a", 0.0683, 0.3404, 0.7681], ["H", "1a", 0.074, 0.198, 0.3085], ["H", "1a", 0.1836, 0.9102, 0.0069], ["H", "1a", 0.1843, 0.464, 0.1883], ["H", "1a", 0.21, 0.611, 0.5259], ["H", "1a", 0.2284, 0.706, 0.2221], ["H", "1a", 0.1613, 0.1437, 0.4989], ["H", "1a", 0.2338, 0.8985, 0.3722], ["H", "1a", 0.1916, 0.2067, 0.1307], ["H", "1a", 0.2921, 0.1778, 0.6947], ["H", "1a", 0.3519, 0.4569, 0.3749], ["H", "1a", 0.3533, 0.0025, 0.1792], ["H", "1a", 0.3509, 0.5153, 0.7253], ["H", "1a", 0.3512, 0.7527, 0.8475], ["H", "1a", 0.3545, 0.3272, 0.9736], ["H", "1a", 0.4385, 0.851, 0.4836], ["H", "1a", 0.5552, 0.903, 0.3533], ["H", "1a", 0.4855, 0.2888, 0.5304], ["H", "1a", 0.6179, 0.0709, 0.5599], ["H", "1a", 0.6668, 0.4483, 0.5695], ["H", "1a", 0.6694, 0.9181, 0.8158], ["H", "1a", 0.6672, 0.5912, 0.3061], ["H", "1a", 0.6852, 0.3169, 0.8301], ["H", "1a", 0.6998, 0.1619, 0.4347], ["H", "1a", 0.7708, 0.6268, 0.9597], ["H", "1a", 0.7666, 0.3939, 0.2407], ["H", "1a", 0.848, 0.9217, 0.1511], ["H", "1a", 0.9422, 0.4336, 0.0233], ["H", "1a", 0.9833, 0.8497, 0.6605], ["H", "1a", 0.9571, 0.722, 0.446], ["H", "1a", 0.9616, 0.1914, 0.6919], ["O", "1a", 0.0708, 0.698, 0.2604], ["O", "1a", 0.1503, 0.0939, 0.8339], ["O", "1a", 0.4375, 0.2035, 0.2563], ["O", "1a", 0.4754, 0.6883, 0.1235], ["O", "1a", 1.0105, 0.4602, 0.4548]], "relaxed_in": "r²SCAN+rVV10", "starting_structure": "a measured one from the Crystallography Open Database"}, "values": {"sites": {"C1": {"Vzz_1e21_V_per_m2": 2.21, "asymmetry": 0.32}, "C2": {"Vzz_1e21_V_per_m2": 3.86, "asymmetry": 0.2}, "C3": {"Vzz_1e21_V_per_m2": 3.22, "asymmetry": 0.35}, "C4": {"Vzz_1e21_V_per_m2": 4.23, "asymmetry": 0.13}, "C5": {"Vzz_1e21_V_per_m2": 3.49, "asymmetry": 0.1}, "C6": {"Vzz_1e21_V_per_m2": 3.61, "asymmetry": 0.17}, "C7": {"Vzz_1e21_V_per_m2": -0.53, "asymmetry": 0.47}, "C8": {"Vzz_1e21_V_per_m2": 0.54, "asymmetry": 0.13}, "C9": {"Vzz_1e21_V_per_m2": 3.81, "asymmetry": 0.16}, "C10": {"Vzz_1e21_V_per_m2": 2.88, "asymmetry": 0.24}, "C11": {"Vzz_1e21_V_per_m2": 2.91, "asymmetry": 0.12}, "C12": {"Vzz_1e21_V_per_m2": 2.88, "asymmetry": 0.23}, "C13": {"Vzz_1e21_V_per_m2": 0.36, "asymmetry": 0.46}, "C14": {"Vzz_1e21_V_per_m2": 2.16, "asymmetry": 0.41}, "C15": {"Vzz_1e21_V_per_m2": 2.79, "asymmetry": 0.03}, "C16": {"Vzz_1e21_V_per_m2": 3.13, "asymmetry": 0.05}, "C17": {"Vzz_1e21_V_per_m2": 5.86, "asymmetry": 0.21}, "C18": {"Vzz_1e21_V_per_m2": 1.87, "asymmetry": 0.23}, "C19": {"Vzz_1e21_V_per_m2": 0.62, "asymmetry": 0.74}, "C20": {"Vzz_1e21_V_per_m2": 3.24, "asymmetry": 0.01}, "C21": {"Vzz_1e21_V_per_m2": 2.89, "asymmetry": 0.33}, "C22": {"Vzz_1e21_V_per_m2": 2.63, "asymmetry": 0.2}, "C23": {"Vzz_1e21_V_per_m2": -0.74, "asymmetry": 0.74}, "C24": {"Vzz_1e21_V_per_m2": -3.59, "asymmetry": 0.1}, "H1": {"Vzz_1e21_V_per_m2": 2.75, "asymmetry": 0.03, "isotope": "2H", "quadrupole_coupling_size_MHz": 0.19, "highest_NQR_line_MHz": 0.144}, "H2": {"Vzz_1e21_V_per_m2": 2.67, "asymmetry": 0.08, "isotope": "2H", "quadrupole_coupling_size_MHz": 0.185, "highest_NQR_line_MHz": 0.142}, "H3": {"Vzz_1e21_V_per_m2": 2.55, "asymmetry": 0.05, "isotope": "2H", "quadrupole_coupling_size_MHz": 0.176, "highest_NQR_line_MHz": 0.135}, "H4": {"Vzz_1e21_V_per_m2": 2.81, "asymmetry": 0.06, "isotope": "2H", "quadrupole_coupling_size_MHz": 0.194, "highest_NQR_line_MHz": 0.149}, "H5": {"Vzz_1e21_V_per_m2": 2.61, "asymmetry": 0.06, "isotope": "2H", "quadrupole_coupling_size_MHz": 0.18, "highest_NQR_line_MHz": 0.138}, "H6": {"Vzz_1e21_V_per_m2": 2.58, "asymmetry": 0.09, "isotope": "2H", "quadrupole_coupling_size_MHz": 0.178, "highest_NQR_line_MHz": 0.138}, "H7": {"Vzz_1e21_V_per_m2": 3.39, "asymmetry": 0.17, "isotope": "2H", "quadrupole_coupling_size_MHz": 0.234, "highest_NQR_line_MHz": 0.185}, "H8": {"Vzz_1e21_V_per_m2": 2.71, "asymmetry": 0.02, "isotope": "2H", "quadrupole_coupling_size_MHz": 0.187, "highest_NQR_line_MHz": 0.141}, "H9": {"Vzz_1e21_V_per_m2": 2.75, "asymmetry": 0.02, "isotope": "2H", "quadrupole_coupling_size_MHz": 0.19, "highest_NQR_line_MHz": 0.143}, "H10": {"Vzz_1e21_V_per_m2": 2.63, "asymmetry": 0.07, "isotope": "2H", "quadrupole_coupling_size_MHz": 0.182, "highest_NQR_line_MHz": 0.14}, "H11": {"Vzz_1e21_V_per_m2": 2.79, "asymmetry": 0.08, "isotope": "2H", "quadrupole_coupling_size_MHz": 0.193, "highest_NQR_line_MHz": 0.148}, "H12": {"Vzz_1e21_V_per_m2": 2.55, "asymmetry": 0.06, "isotope": "2H", "quadrupole_coupling_size_MHz": 0.176, "highest_NQR_line_MHz": 0.135}, "H13": {"Vzz_1e21_V_per_m2": 2.61, "asymmetry": 0.06, "isotope": "2H", "quadrupole_coupling_size_MHz": 0.18, "highest_NQR_line_MHz": 0.138}, "H14": {"Vzz_1e21_V_per_m2": 2.89, "asymmetry": 0.06, "isotope": "2H", "quadrupole_coupling_size_MHz": 0.2, "highest_NQR_line_MHz": 0.153}, "H15": {"Vzz_1e21_V_per_m2": 2.91, "asymmetry": 0.06, "isotope": "2H", "quadrupole_coupling_size_MHz": 0.201, "highest_NQR_line_MHz": 0.154}, "H16": {"Vzz_1e21_V_per_m2": 2.9, "asymmetry": 0.07, "isotope": "2H", "quadrupole_coupling_size_MHz": 0.2, "highest_NQR_line_MHz": 0.154}, "H17": {"Vzz_1e21_V_per_m2": 2.78, "asymmetry": 0.02, "isotope": "2H", "quadrupole_coupling_size_MHz": 0.192, "highest_NQR_line_MHz": 0.145}, "H18": {"Vzz_1e21_V_per_m2": 2.75, "asymmetry": 0.02, "isotope": "2H", "quadrupole_coupling_size_MHz": 0.19, "highest_NQR_line_MHz": 0.143}, "H19": {"Vzz_1e21_V_per_m2": 2.86, "asymmetry": 0.02, "isotope": "2H", "quadrupole_coupling_size_MHz": 0.198, "highest_NQR_line_MHz": 0.149}, "H20": {"Vzz_1e21_V_per_m2": 2.78, "asymmetry": 0.02, "isotope": "2H", "quadrupole_coupling_size_MHz": 0.192, "highest_NQR_line_MHz": 0.145}, "H21": {"Vzz_1e21_V_per_m2": 2.92, "asymmetry": 0.05, "isotope": "2H", "quadrupole_coupling_size_MHz": 0.202, "highest_NQR_line_MHz": 0.154}, "H22": {"Vzz_1e21_V_per_m2": 2.84, "asymmetry": 0.06, "isotope": "2H", "quadrupole_coupling_size_MHz": 0.196, "highest_NQR_line_MHz": 0.15}, "H23": {"Vzz_1e21_V_per_m2": 2.73, "asymmetry": 0.03, "isotope": "2H", "quadrupole_coupling_size_MHz": 0.189, "highest_NQR_line_MHz": 0.143}, "H24": {"Vzz_1e21_V_per_m2": 2.9, "asymmetry": 0.09, "isotope": "2H", "quadrupole_coupling_size_MHz": 0.2, "highest_NQR_line_MHz": 0.155}, "H25": {"Vzz_1e21_V_per_m2": 2.79, "asymmetry": 0.01, "isotope": "2H", "quadrupole_coupling_size_MHz": 0.193, "highest_NQR_line_MHz": 0.145}, "H26": {"Vzz_1e21_V_per_m2": 2.8, "asymmetry": 0.03, "isotope": "2H", "quadrupole_coupling_size_MHz": 0.193, "highest_NQR_line_MHz": 0.146}, "H27": {"Vzz_1e21_V_per_m2": 2.62, "asymmetry": 0.02, "isotope": "2H", "quadrupole_coupling_size_MHz": 0.181, "highest_NQR_line_MHz": 0.137}, "H28": {"Vzz_1e21_V_per_m2": 2.73, "asymmetry": 0.06, "isotope": "2H", "quadrupole_coupling_size_MHz": 0.189, "highest_NQR_line_MHz": 0.144}, "H29": {"Vzz_1e21_V_per_m2": 2.76, "asymmetry": 0.03, "isotope": "2H", "quadrupole_coupling_size_MHz": 0.191, "highest_NQR_line_MHz": 0.145}, "H30": {"Vzz_1e21_V_per_m2": 2.85, "asymmetry": 0.07, "isotope": "2H", "quadrupole_coupling_size_MHz": 0.197, "highest_NQR_line_MHz": 0.151}, "H31": {"Vzz_1e21_V_per_m2": 2.59, "asymmetry": 0.08, "isotope": "2H", "quadrupole_coupling_size_MHz": 0.179, "highest_NQR_line_MHz": 0.138}, "H32": {"Vzz_1e21_V_per_m2": 2.68, "asymmetry": 0.07, "isotope": "2H", "quadrupole_coupling_size_MHz": 0.185, "highest_NQR_line_MHz": 0.142}, "O1": {"Vzz_1e21_V_per_m2": -16.1, "asymmetry": 0.98, "isotope": "17O", "quadrupole_coupling_size_MHz": 9.97, "highest_NQR_line_MHz": 2.65}, "O2": {"Vzz_1e21_V_per_m2": 17.5, "asymmetry": 0.69, "Vzz_axis": "at 32° to its shortest bond (to C)", "isotope": "17O", "quadrupole_coupling_size_MHz": 10.8, "highest_NQR_line_MHz": 3.01}, "O3": {"Vzz_1e21_V_per_m2": -19.1, "asymmetry": 0.9, "Vzz_axis": "at 90° to its shortest bond (to C)", "isotope": "17O", "quadrupole_coupling_size_MHz": 11.8, "highest_NQR_line_MHz": 3.18}, "O4": {"Vzz_1e21_V_per_m2": -17.3, "asymmetry": 0.22, "Vzz_axis": "at 88° to its shortest bond (to C)", "isotope": "17O", "quadrupole_coupling_size_MHz": 10.7, "highest_NQR_line_MHz": 3.19}, "O5": {"Vzz_1e21_V_per_m2": -18.7, "asymmetry": 0.94, "Vzz_axis": "at 90° to its shortest bond (to C)", "isotope": "17O", "quadrupole_coupling_size_MHz": 11.6, "highest_NQR_line_MHz": 3.09}}}, "ground_state": {"method": "r²SCAN+rVV10", "program": "dft", "energy_above_hull_meV_per_atom": 167, "magnetic_order": "none"}, "notes_on_the_results": {"notes": ["By Löwdin's projections, O2's p orbital along the axis of Vzz holds 1.25 electrons, and the two across it 1.73 each on average; O3's p orbital along the axis of Vzz holds 1.89 electrons, and the two across it 1.43 each on average; O5's p orbital along the axis of Vzz holds 1.89 electrons, and the two across it 1.43 each on average. These counts move charge from anions to cations, so they compare only between sites with like neighbours, and to about 0.03 electron. In our tests such counts followed large changes of a gradient, but not always those of about 10%.", "Where the asymmetry is near 1, Vzz's sign and axis say little.", "The remaining notes are on the crystal's structure and ground state.", "Its volume ends 6% smaller than in the measured structure from which it began. The calculation leaves out thermal and zero-point expansion."]}, "run_times": {"this_property": ["r²SCAN+rVV10 single point with electric field gradients (61 atoms, 96 k-points): 18 s on 16 vCPUs (AMD EPYC).", "r²SCAN+rVV10 single point (61 atoms, 96 k-points): 60 s on 16 vCPUs (Intel Xeon).", "Together these used 21 vCPU-minutes."]}}